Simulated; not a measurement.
{"formula": "Ag2Ni2TeO6", "space_group": "C2/m", "property": "surface energy and band edges", "of": {"face": "(0 0 1)", "termination": "half a plane of Ag, with 3 O at 1.84 Å beneath it as cut"}, "method": {"name": "r²SCAN+U (U = 2.4 eV on Ni) on a slab, with HSE06 for the band edges that are marked so", "program": "dft", "known_error": "Magnets with a gap are untested, and on ten faces of other crystals ionisation energies were on average 0.8 eV too low in r²SCAN and 0.4 eV off in HSE06, and up to 1.7 and 1.1 too low. No slab in those tests had a U."}, "notes": ["The slab was started in the crystal's magnetic order, and no other was tried at the face.", "The moments are sizes, for each element's outermost atoms, however deep those lie. Each is within a sphere whose radius is about 0.4 of its atom's shortest bond, so a change in that bond at the face changes the value by that alone.", "The cut leaves half of one plane on each side, and a face that ends in a whole plane can have very different values.", "The cut breaks 16.8 Ag–O (2.41 to 2.48 Å) bonds per nm², besides 8.4 Ag–Ag (2.90 Å) and 8.4 Ag–O (2.80 Å) contacts, for the two new faces together.", "With a U, the d or f electrons at a face may have several states, and no other was sought.", "The slab is bare and stoichiometric. A learned potential (PET-OMat) chose its cut and starting positions, from which r²SCAN+U relaxed it, with its middle held. A reconstruction may have been missed.", "The values leave out spin–orbit coupling.", "The remaining notes are on the crystal's structure and ground state.", "In our tests on oxides of divalent Mn or Ni, the gap in r²SCAN with a U was mostly too narrow, by up to 1.8 eV.", "r²SCAN+U can choose the wrong magnetic order, or give one to a crystal that really has none."], "caution": "Some of these results are doubtful; see the notes after them.", "values": {"surface_energy_J_per_m2": null, "ionisation_energy_eV": 3.72, "electron_affinity_eV": 2.84, "ionisation_energy_hse06_eV": 4.3, "electron_affinity_hse06_eV": 2.34, "gap_at_face_eV": 0.88, "tensile_surface_stress_averaged_over_directions_N_per_m": -0.3, "outer_atoms_move_out_from_slab_middle_A": {"Ag": -0.29}, "moment_within_spheres_of_topmost_atoms_μB": {"Ni": 1.68}, "their_moment_within_spheres_in_the_crystal_μB": {"Ni": 1.68}}, "structure": {"cell": {"a": 5.278, "b": 9.008, "c": 6.411, "beta": 115.6}, "sites": [["Ag", "4g", 0, 0.3169, 0], ["Ni", "4h", 0, 0.3343, 0.5], ["Te", "2c", 0, 0, 0.5], ["O", "4i", 0.4061, 0, 0.6858], ["O", "8j", 0.0629, 0.158, 0.3205]], "relaxed_in": "r²SCAN+U (U = 2.4 eV on Ni)", "starting_structure": "a calculated one from the Alexandria database", "slab": {"atoms": 66, "thickness_A": 17.3, "surface_cell": {"a": 5.28, "b": 9.01, "gamma": 90.0}}}, "ground_state": {"method": "r²SCAN+U", "program": "dft", "energy_above_hull_meV_per_atom": 19, "magnetic_order": "antiferromagnetic"}, "notes_on_the_results": {"notes": ["Relaxed in a learned potential, the crystal would itself distort in this face's cell. That may have lowered the surface energy by up to 0.10 J/m², so it isn't given as a value. The slab's free planes may have distorted too, so its other values are less sure."]}, "run_times": {"this_property": ["The learned potential PET-OMat, first guess at the structure, which DFT may not use (22 atoms): 10 s on 4 vCPUs (Intel Xeon).", "The learned potential PET-OMat, screening and relaxations of candidate slabs, 4 runs: from 2.2 min (at most 96 atoms, 1 face) to 10 min (at most 96 atoms, 8 faces) on 16 vCPUs (AMD EPYC), summing to 23 min.", "r²SCAN+U relaxation in a fixed cell, 4 runs (spin-polarised, cell with vacuum): from 56 s (44 atoms, 15 k-points, 6 steps) to 13 min (66 atoms, 12 k-points, 23 steps) on 16 vCPUs (Intel Xeon), summing to 24 min.", "r²SCAN+U single point, 8 runs (spin-polarised): from 45 s (22 atoms, 144 k-points) to 3.3 min (66 atoms, 16 k-points, cell with vacuum) on 16 vCPUs (Intel Xeon), summing to 14 min.", "r²SCAN+U single point with band energies, 2 runs (spin-polarised): 22 s (22 atoms, 75 k-points, bands at 1 k-point) and 5.2 min (66 atoms, 24 k-points, bands at 22 k-points, cell with vacuum) on 16 vCPUs (Intel Xeon).", "r²SCAN+U single point with band energies (22 atoms, 36 k-points, bands at 1 k-point, spin-polarised): 65 s on 4 vCPUs (Intel Xeon).", "HSE06 single point with band energies (22 atoms, 36 k-points, bands at 2 k-points, spin-polarised): 1.8 min on 16 vCPUs (Intel Xeon).", "HSE06 single point (44 atoms, 8 k-points, spin-polarised, cell with vacuum): 8.4 min on 16 vCPUs (Intel Xeon).", "Together these used 20 vCPU-hours.", "These runs were for 3 cuts of its faces together."]}}